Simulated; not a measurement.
{"material": "β-Al₁.₅In₀.₅O₃/β-Al₀.₇₅Ga₁.₂₅O₃ on β-Al₁.₅In₀.₅O₃(−201)", "family": "junctions of β-Ga₂O₃'s alloys", "design": {"substrate": "beta-Al1.5In0.5O3", "face": "-201", "first": "beta-Al1.5In0.5O3", "second": "beta-Al0.75Ga1.25O3"}, "junction": "β-Al₁.₅In₀.₅O₃/β-Al₀.₇₅Ga₁.₂₅O₃ on β-Al₁.₅In₀.₅O₃(−201)", "structure": "β-gallia", "substrate": "β-Al₁.₅In₀.₅O₃", "face": "(−201)", "method": {"program": "dft", "version": "0.2.0 for most permittivities and relaxations of superlattices", "settings": "PAW at 520 eV. Each layer is relaxed in r²SCAN as a strained bulk crystal. Its band edges are those of a dielectric-dependent hybrid, which is PBE0 with its share of exact exchange set once to the inverse of the layer's electronic permittivity in r²SCAN. r²SCAN adds the shifts from a finer k-mesh and from spin–orbit coupling. The potentials at the atoms of an r²SCAN superlattice line up the two layers, whose middles are held while the interfaces relax, and the barriers are the mean of its two interfaces'."}, "check_against_measurements": {"summary": "The barrier for electrons was compared with 10 measured junctions of β-(Al,Ga)₂O₃ on β-Ga₂O₃ (Bhuiyan et al., 2020, 2021 and 2023; Wakabayashi et al., 2018), each a valence offset from photoemission plus measured gaps, with up to 52% Al, which was rounded to eighths. Its mean error was 0.07 eV in a value and 0.12 eV in a change between two junctions, but nine of the ten come from one laboratory and are uncertain by 0.15 to 0.2 eV, and four are on (100), which isn't offered here since its calculated value depends by up to 0.2 eV on where the alloy's cell is cut. The barrier for holes, on which the type of alignment rests, failed its check, and the face's effect, alloys with In or more Al, other substrates and the gaps are unchecked.", "properties": {"barrier for electrons": {"bar": "met", "least_change_taken_as_resolved": "0.2 eV"}}, "failed": {"barrier for holes": "an error in a change of 0.133 eV, against a bar of 0.06 and 0.125 for predicting no change"}}, "warnings": "An alloy is one small ordered cell, the interfaces are undoped, and the atoms don't vibrate. Whether a layer could be grown, or would relax its strain, separate or take another structure, is untested.", "definitions": "The barrier for electrons is the second layer's conduction edge less the first's, and that for holes is the first's valence edge less the second's. Of the four methods, the last is the result, and the only one that the check against measurements speaks of. The substrate only sets the lattice in the plane. Strain is positive under tension, against a lattice that in an alloy is interpolated linearly between calculated ones.", "barriers_from_the_first_layer_into_the_second_eV": {"r²SCAN": {"electrons": -0.457, "holes": 0.2}, "HSE06": {"electrons": -0.369, "holes": 0.178}, "dielectric-dependent hybrid": {"electrons": -0.444, "holes": 0.009}, "that hybrid with spin–orbit coupling": {"electrons": -0.445, "holes": 0.008}}, "calculated_alignment": "between straddling and staggered, as one barrier is under 0.1 eV", "layers": [{"material": "β-Al₁.₅In₀.₅O₃", "is_an_ordered_model_of_an_alloy": true, "strains_along_the_cell_vectors_in_the_plane_percent": [0.0, 0.0], "principal_strains_in_the_plane_percent": [0.0, 0.0], "strain_along_the_growth_percent": 0.34, "mean_bonds_A": {"In–O": 2.137, "Al–O": 1.968, "Al–O in tetrahedra": 1.774}, "electronic_permittivity_r2scan": 3.22, "share_of_exact_exchange": 0.311, "orbitals_of_the_edges_r2scan": {"valence": {"O 2p": 0.969, "Al 3p": 0.02}, "conduction": {"O 2s": 0.283, "O 2p": 0.093, "In 5s": 0.32, "In 5p": 0.021, "Al 3s": 0.275, "Al 3p": 0.008}}, "gap_eV": {"r²SCAN": 3.692, "HSE06": 4.751, "dielectric-dependent hybrid": 6.109, "that hybrid with spin–orbit coupling": 6.111}, "structure_before_relaxing_A": {"symbols": ["O", "O", "O", "O", "O", "O", "O", "O", "O", "O", "O", "O", "In", "Al", "In", "Al", "Al", "Al", "Al", "Al"], "cell": [[14.841328, 0.0, 0.0], [0.0, 3.035, 0.0], [3.413725, 0.0, 4.654295]], "positions": [[3.308328, 0.0, 1.009982], [10.728992, 1.5175, 1.009982], [13.143528, 0.0, 1.023945], [5.722864, 1.5175, 1.023945], [8.265936, 0.0, 1.233388], [15.6866, 1.5175, 1.233388], [9.989117, 0.0, 3.420907], [2.568453, 1.5175, 3.420907], [5.111525, 0.0, 3.63035], [12.532189, 1.5175, 3.63035], [14.946725, 0.0, 3.644313], [7.526061, 1.5175, 3.644313], [5.066534, 0.0, 0.027926], [12.487198, 1.5175, 0.027926], [13.188519, 0.0, 4.626369], [5.767855, 1.5175, 4.626369], [14.819893, 0.0, 1.791904], [7.399229, 1.5175, 1.791904], [3.435161, 0.0, 2.862392], [10.855825, 1.5175, 2.862392]]}, "structure_after_relaxing_A": {"symbols": ["O", "O", "O", "O", "O", "O", "O", "O", "O", "O", "O", "O", "In", "Al", "In", "Al", "Al", "Al", "Al", "Al"], "cell": [[14.841328, 0.0, 0.0], [0.0, 3.035, 0.0], [3.441089, 0.0, 4.67021]], "positions": [[3.128133, -0.0, 1.096273], [11.003571, 1.5175, 1.046685], [13.329655, 0.0, 0.91455], [5.770814, 1.5175, 1.138775], [8.13535, -0.0, 1.386156], [15.643293, 1.5175, 1.258629], [10.147067, 0.0, 3.284053], [2.639124, 1.5175, 3.411581], [4.952761, -0.0, 3.75566], [12.511603, 1.5175, 3.531435], [15.154283, 0.0, 3.573937], [7.278845, 1.5175, 3.623524], [5.000464, -0.0, -0.029887], [12.659729, 1.5175, -0.028938], [13.281952, 0.0, 4.700096], [5.622688, 1.5175, 4.699148], [14.89309, 0.0, 1.77429], [7.336293, 1.5175, 1.852327], [3.389327, -0.0, 2.895919], [10.946124, 1.5175, 2.817883]]}}, {"material": "β-Al₀.₇₅Ga₁.₂₅O₃", "is_an_ordered_model_of_an_alloy": true, "strains_along_the_cell_vectors_in_the_plane_percent": [2.14, 1.47], "principal_strains_in_the_plane_percent": [1.47, 2.14], "strain_along_the_growth_percent": -1.37, "mean_bonds_A": {"Al–O": 1.955, "Ga–O": 2.006, "Ga–O in tetrahedra": 1.853}, "electronic_permittivity_r2scan": 3.48, "share_of_exact_exchange": 0.287, "orbitals_of_the_edges_r2scan": {"valence": {"O 2p": 0.984, "Ga 3d": 0.01}, "conduction": {"O 2s": 0.305, "O 2p": 0.052, "Al 3s": 0.138, "Ga 4s": 0.497, "Ga 4p": 0.006}}, "gap_eV": {"r²SCAN": 3.435, "HSE06": 4.56, "dielectric-dependent hybrid": 5.674, "that hybrid with spin–orbit coupling": 5.675}, "structure_before_relaxing_A": {"symbols": ["O", "O", "O", "O", "O", "O", "O", "O", "O", "O", "O", "O", "Al", "Al", "Al", "Ga", "Ga", "Ga", "Ga", "Ga"], "cell": [[14.841328, 0.0, 0.0], [0.0, 3.035, 0.0], [3.349156, 0.0, 4.583504]], "positions": [[3.294317, 0.0, 0.99462], [10.714981, 1.5175, 0.99462], [13.129323, 0.0, 1.008371], [5.708659, 1.5175, 1.008371], [8.248825, 0.0, 1.214629], [15.669489, 1.5175, 1.214629], [9.941659, 0.0, 3.368876], [2.520995, 1.5175, 3.368876], [5.061161, 0.0, 3.575133], [12.481825, 1.5175, 3.575133], [14.896168, 0.0, 3.588884], [7.475504, 1.5175, 3.588884], [5.066146, 0.0, 0.027501], [12.48681, 1.5175, 0.027501], [13.124338, 0.0, 4.556003], [5.703674, 1.5175, 4.556003], [14.795034, 0.0, 1.764649], [7.37437, 1.5175, 1.764649], [3.395451, 0.0, 2.818855], [10.816115, 1.5175, 2.818855]]}, "structure_after_relaxing_A": {"symbols": ["O", "O", "O", "O", "O", "O", "O", "O", "O", "O", "O", "O", "Al", "Al", "Al", "Ga", "Ga", "Ga", "Ga", "Ga"], "cell": [[14.841328, 0.0, 0.0], [0.0, 3.035, 0.0], [3.451798, 0.0, 4.569698]], "positions": [[3.390454, 0.0, 0.98849], [10.761014, 1.5175, 0.976124], [13.117265, 0.0, 0.949922], [5.768425, 1.5175, 0.94332], [8.343494, 0.0, 1.162628], [15.680298, 1.5175, 1.198984], [9.997575, 0.0, 3.399134], [2.516342, 1.5175, 3.403166], [5.117022, 0.0, 3.566466], [12.575084, 1.5175, 3.616167], [14.930589, 0.0, 3.607235], [7.596886, 1.5175, 3.581331], [5.08698, 0.0, 0.01476], [12.43963, 1.5175, 0.017448], [13.248569, 0.0, 4.560008], [5.824894, 1.5175, 4.552696], [14.780618, 0.0, 1.739206], [7.443432, 1.5175, 1.712421], [3.417555, 0.0, 2.857902], [10.895134, 1.5175, 2.849572]]}}], "superlattice": {"thicknesses_A": {"β-Al₀.₇₅Ga₁.₂₅O₃": 13.7, "β-Al₁.₅In₀.₅O₃": 14.0}, "atoms_held": [1, 4, 7, 10, 13, 16, 19, 22, 25, 28, 31, 34, 37, 40, 43, 46, 49, 52, 55, 58, 61, 64, 67, 70, 73, 76, 79, 82, 85, 88, 91, 94, 97, 100, 103, 106, 109, 112, 115, 118], "structure_before_relaxing_A": {"symbols": ["O", "O", "O", "O", "O", "O", "O", "O", "O", "O", "O", "O", "O", "O", "O", "O", "O", "O", "O", "O", "O", "O", "O", "O", "O", "O", "O", "O", "O", "O", "O", "O", "O", "O", "O", "O", "Al", "Al", "Al", "Al", "Al", "Al", "Al", "Al", "Al", "Ga", "Ga", "Ga", "Ga", "Ga", "Ga", "Ga", "Ga", "Ga", "Ga", "Ga", "Ga", "Ga", "Ga", "Ga", "O", "O", "O", "O", "O", "O", "O", "O", "O", "O", "O", "O", "O", "O", "O", "O", "O", "O", "O", "O", "O", "O", "O", "O", "O", "O", "O", "O", "O", "O", "O", "O", "O", "O", "O", "O", "In", "In", "In", "Al", "Al", "Al", "In", "In", "In", "Al", "Al", "Al", "Al", "Al", "Al", "Al", "Al", "Al", "Al", "Al", "Al", "Al", "Al", "Al"], "cell": [[14.841328, 0.0, 0.0], [0.0, 3.035, 0.0], [5.837333, 0.0, 27.719724]], "positions": [[3.390454, 0.0, 0.98849], [6.842252, 0.0, 5.558188], [10.29405, 0.0, 10.127886], [10.761014, 1.5175, 0.976124], [14.212812, 1.5175, 5.545822], [2.823282, 1.5175, 10.11552], [13.117265, 0.0, 0.949922], [1.727735, 0.0, 5.51962], [5.179533, 0.0, 10.089318], [5.768425, 1.5175, 0.94332], [9.220223, 1.5175, 5.513018], [12.672021, 1.5175, 10.082716], [8.343494, 0.0, 1.162628], [11.795292, 0.0, 5.732326], [15.24709, 0.0, 10.302024], [0.83897, 1.5175, 1.198984], [4.290768, 1.5175, 5.768682], [7.742566, 1.5175, 10.33838], [9.997575, 0.0, 3.399134], [13.449373, 0.0, 7.968832], [16.901171, 0.0, 12.53853], [2.516342, 1.5175, 3.403166], [5.96814, 1.5175, 7.972864], [9.419938, 1.5175, 12.542562], [5.117022, 0.0, 3.566466], [8.56882, 0.0, 8.136164], [12.020618, 0.0, 12.705862], [12.575084, 1.5175, 3.616167], [16.026882, 1.5175, 8.185865], [4.637352, 1.5175, 12.755563], [14.930589, 0.0, 3.607235], [3.541059, 0.0, 8.176933], [6.992857, 0.0, 12.746631], [7.596886, 1.5175, 3.581331], [11.048684, 1.5175, 8.151029], [14.500482, 1.5175, 12.720727], [5.08698, 0.0, 0.01476], [8.538778, 0.0, 4.584458], [11.990576, 0.0, 9.154156], [12.43963, 1.5175, 0.017448], [1.0501, 1.5175, 4.587146], [4.501898, 1.5175, 9.156844], [13.248569, 0.0, 4.560008], [16.700367, 0.0, 9.129706], [5.310837, 0.0, 13.699404], [5.824894, 1.5175, 4.552696], [9.276692, 1.5175, 9.122394], [12.72849, 1.5175, 13.692092], [14.780618, 0.0, 1.739206], [3.391088, 0.0, 6.308904], [6.842886, 0.0, 10.878602], [7.443432, 1.5175, 1.712421], [10.89523, 1.5175, 6.282119], [14.347028, 1.5175, 10.851817], [3.417555, 0.0, 2.857902], [6.869353, 0.0, 7.4276], [10.321151, 0.0, 11.997298], [10.895134, 1.5175, 2.849572], [14.346932, 1.5175, 7.41927], [2.957402, 1.5175, 11.988968], [13.483527, 0.0, 14.805367], [16.924616, 0.0, 19.475577], [5.524377, 0.0, 24.145787], [6.517637, 1.5175, 14.755779], [9.958726, 1.5175, 19.425989], [13.399815, 1.5175, 24.096199], [8.843721, 0.0, 14.623644], [12.28481, 0.0, 19.293854], [15.725899, 0.0, 23.964064], [16.126208, 1.5175, 14.847869], [4.725969, 1.5175, 19.518079], [8.167058, 1.5175, 24.188289], [3.649416, 0.0, 15.09525], [7.090505, 0.0, 19.76546], [10.531594, 0.0, 24.43567], [11.157359, 1.5175, 14.967723], [14.598448, 1.5175, 19.637933], [18.039537, 1.5175, 24.308143], [5.661133, 0.0, 16.993147], [9.102222, 0.0, 21.663357], [12.543311, 0.0, 26.333567], [12.994518, 1.5175, 17.120675], [16.435607, 1.5175, 21.790885], [19.876696, 1.5175, 26.461095], [15.308155, 0.0, 17.464754], [18.749244, 0.0, 22.134964], [7.349005, 0.0, 26.805174], [8.025669, 1.5175, 17.240529], [11.466758, 1.5175, 21.910739], [14.907847, 1.5175, 26.580949], [10.668349, 0.0, 17.283031], [14.109438, 0.0, 21.953241], [17.550527, 0.0, 26.623451], [17.634239, 1.5175, 17.332618], [6.234, 1.5175, 22.002828], [9.675089, 1.5175, 26.673038], [15.355858, 0.0, 13.679207], [3.955619, 0.0, 18.349417], [7.396708, 0.0, 23.019627], [8.173795, 1.5175, 13.680156], [11.614884, 1.5175, 18.350366], [15.055973, 1.5175, 23.020576], [8.796018, 0.0, 18.40919], [12.237107, 0.0, 23.0794], [9.840863, 0.0, 0.029886], [15.978082, 1.5175, 18.408242], [19.419171, 1.5175, 23.078452], [2.181599, 1.5175, 0.028938], [10.407156, 0.0, 15.483384], [13.848245, 0.0, 20.153594], [17.289334, 0.0, 24.823804], [17.691687, 1.5175, 15.561421], [6.291448, 1.5175, 20.231631], [9.732537, 1.5175, 24.901841], [13.744721, 0.0, 16.605013], [17.18581, 0.0, 21.275223], [5.785571, 0.0, 25.945433], [6.46019, 1.5175, 16.526977], [9.901279, 1.5175, 21.197187], [13.342368, 1.5175, 25.867397]]}, "structure_after_relaxing_A": {"symbols": ["O", "O", "O", "O", "O", "O", "O", "O", "O", "O", "O", "O", "O", "O", "O", "O", "O", "O", "O", "O", "O", "O", "O", "O", "O", "O", "O", "O", "O", "O", "O", "O", "O", "O", "O", "O", "Al", "Al", "Al", "Al", "Al", "Al", "Al", "Al", "Al", "Ga", "Ga", "Ga", "Ga", "Ga", "Ga", "Ga", "Ga", "Ga", "Ga", "Ga", "Ga", "Ga", "Ga", "Ga", "O", "O", "O", "O", "O", "O", "O", "O", "O", "O", "O", "O", "O", "O", "O", "O", "O", "O", "O", "O", "O", "O", "O", "O", "O", "O", "O", "O", "O", "O", "O", "O", "O", "O", "O", "O", "In", "In", "In", "Al", "Al", "Al", "In", "In", "In", "Al", "Al", "Al", "Al", "Al", "Al", "Al", "Al", "Al", "Al", "Al", "Al", "Al", "Al", "Al"], "cell": [[14.841328, 0.0, 0.0], [0.0, 3.035, 0.0], [5.837333, 0.0, 27.719724]], "positions": [[3.293801, -0.0, 0.919477], [6.842252, 0.0, 5.558188], [10.284848, -0.0, 10.126486], [10.965768, 1.5175, 0.99807], [14.212812, 1.5175, 5.545822], [2.841598, 1.5175, 10.073845], [13.253075, -0.0, 0.854012], [1.727735, 0.0, 5.51962], [5.175093, 0.0, 10.121269], [5.639749, 1.5175, 0.873656], [9.220223, 1.5175, 5.513018], [12.645392, 1.5175, 10.065497], [8.106878, 0.0, 1.252543], [11.795292, 0.0, 5.732326], [15.24724, 0.0, 10.320375], [0.934069, 1.5175, 1.186304], [4.290768, 1.5175, 5.768682], [7.726408, 1.5175, 10.338772], [9.994352, -0.0, 3.365978], [13.449373, 0.0, 7.968832], [17.115626, -0.0, 12.441857], [2.535789, 1.5175, 3.407265], [5.96814, 1.5175, 7.972864], [9.393771, 1.5175, 12.527819], [5.118181, -0.0, 3.527319], [8.56882, 0.0, 8.136164], [11.936449, 0.0, 12.790651], [12.594505, 1.5175, 3.630716], [16.026882, 1.5175, 8.185865], [4.726255, 1.5175, 12.83558], [14.94439, -0.0, 3.594499], [3.541059, 0.0, 8.176933], [7.035242, 0.0, 12.801679], [7.57123, 1.5175, 3.619597], [11.048684, 1.5175, 8.151029], [14.310149, 1.5175, 12.67713], [4.975365, -0.0, -0.051201], [8.538778, 0.0, 4.584458], [11.971932, -0.0, 9.143349], [12.602391, 1.5175, -0.090455], [1.0501, 1.5175, 4.587146], [4.508956, 1.5175, 9.14251], [13.264359, 0.0, 4.560046], [16.700367, 0.0, 9.129706], [5.373904, 0.0, 13.778445], [5.810519, 1.5175, 4.562748], [9.276692, 1.5175, 9.122394], [12.599925, 1.5175, 13.801361], [14.870822, -0.0, 1.709955], [3.391088, 0.0, 6.308904], [6.851473, 0.0, 10.931445], [7.237367, 1.5175, 1.781013], [10.89523, 1.5175, 6.282119], [14.311095, 1.5175, 10.819047], [3.40459, -0.0, 2.793366], [6.869353, 0.0, 7.4276], [10.288436, 0.0, 12.001887], [10.930099, 1.5175, 2.865478], [14.346932, 1.5175, 7.41927], [3.139363, 1.5175, 11.916059], [13.563286, 0.0, 14.866409], [16.924616, 0.0, 19.475577], [5.522907, -0.0, 24.142546], [6.325709, 1.5175, 14.752548], [9.958726, 1.5175, 19.425989], [13.343609, 1.5175, 24.155934], [8.730152, 0.0, 14.710046], [12.28481, 0.0, 19.293854], [15.71372, -0.0, 23.951881], [16.271436, 1.5175, 14.870672], [4.725969, 1.5175, 19.518079], [8.174364, 1.5175, 24.215126], [3.879479, -0.0, 15.006154], [7.090505, 0.0, 19.76546], [10.514705, -0.0, 24.387112], [11.073641, 1.5175, 14.994054], [14.598448, 1.5175, 19.637933], [18.037177, 1.5175, 24.298149], [5.685068, 0.0, 17.053184], [9.102222, 0.0, 21.663357], [12.318394, 0.0, 26.430615], [12.995882, 1.5175, 17.131127], [16.435607, 1.5175, 21.790885], [19.897197, 1.5175, 26.464109], [15.326872, 0.0, 17.484964], [18.749244, 0.0, 22.134964], [7.424073, -0.0, 26.724979], [8.028866, 1.5175, 17.213529], [11.466758, 1.5175, 21.910739], [14.779026, 1.5175, 26.558087], [10.66449, 0.0, 17.300217], [14.109438, 0.0, 21.953241], [17.516834, -0.0, 26.580857], [17.693467, 1.5175, 17.276542], [6.234, 1.5175, 22.002828], [9.850711, 1.5175, 26.690125], [15.442195, 0.0, 13.733363], [3.955619, 0.0, 18.349417], [7.411884, 0.0, 23.029954], [8.021983, 1.5175, 13.791994], [11.614884, 1.5175, 18.350366], [15.040354, 1.5175, 23.030171], [8.779627, 0.0, 18.411875], [12.237107, 0.0, 23.0794], [9.785299, -0.0, -0.031021], [15.997838, 1.5175, 18.406834], [19.419171, 1.5175, 23.078452], [2.303846, 1.5175, -0.081231], [10.327643, 0.0, 15.523531], [13.848245, 0.0, 20.153594], [17.278865, -0.0, 24.784626], [17.881661, 1.5175, 15.489815], [6.291448, 1.5175, 20.231631], [9.764058, 1.5175, 24.907419], [13.762915, 0.0, 16.660817], [17.18581, 0.0, 21.275223], [5.813076, -0.0, 25.931554], [6.43418, 1.5175, 16.531486], [9.901279, 1.5175, 21.197187], [13.160022, 1.5175, 25.946371]]}}, "run_times": ["r²SCAN relaxation of a strained layer in the DFT code, 2 runs (20 atoms): 36 to 49 s each on 16 vCPUs (AMD EPYC, Intel Xeon).", "r²SCAN bands and permittivity of a strained layer in the DFT code, 2 runs (20 atoms): 61 to 71 s each on 16 vCPUs (AMD EPYC, Intel Xeon).", "r²SCAN, HSE06, dielectric-dependent hybrid and spin–orbit levels of a strained layer in the DFT code, 2 runs (20 atoms): 37 to 102 s each on 16 vCPUs (AMD EPYC).", "r²SCAN relaxation of the superlattice (120 atoms): 90 s on 16 vCPUs (AMD EPYC)."]}